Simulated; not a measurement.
{"formula": "K2LiAlP2", "space_group": "Ibam", "property": "point defect", "of": {"defect": "Ba on K's site"}, "method": {"name": "r²SCAN supercell at one k-point, searched from several starting structures in PBEsol, corrected for its size, and set against HSE06's band edges", "program": "VASP 6.6.1, with our DFT code for the band edges and the permittivity, and pydefect 0.10.1 for the correction"}, "notes": ["Charges from +1 to −1 were calculated, in a supercell of 60 atoms whose images lie 12.1 Å apart. There, at one mean-value k-point, away from Γ, VASP relaxed eleven defect structures with PBEsol, and then, with r²SCAN, the best at each charge that the defect held. A relaxation stops, often at its first step in the second functional, once it is predicted to gain under 4 meV more in the first or 8 meV in the second, and that gain is counted. One that runs out of steps may have up to 50 meV left. The size correction (after Kumagai and Oba) uses a static permittivity of 8.3 to 11.1 by axis.", "The remaining notes are on the crystal's structure and ground state.", "The gap in r²SCAN is typically 20 to 30% too narrow, by our tests."], "caution": "Some of these results are doubtful; see the notes after them.", "values": {"host_band_gap_eV": 2.64, "stable_charges": [1, 0], "further_charges_may_be_stable": true, "transition_levels": [{"charges": "+1/0", "above_valence_band_eV": 2.32, "below_conduction_band_eV": 0.33}], "formation_energy_with_fermi_level_at_valence_band_top_eV": {"+1": -1.02, "0": 1.3, "-1": 4.17}, "formation_energy_with_fermi_level_in_mid_gap_eV": 0.31, "growth_for_these_energies": {"favours_the_defect": "most", "chemical_potentials_from_elements_at_0_K_eV": {"Ba": -0.96, "K": -0.19}, "in_equilibrium_with": ["solid BaAl₄ from the Materials Project", "solid Ba₃AlP₃ from the Materials Project", "solid LiBaP from the Materials Project", "solid Li₄BaP₂ (structure by analogy)"]}, "unpaired_electrons": {"+1": 0, "0": 1}, "capture_of_a_carrier": {"charge_before": 0, "captures": "hole", "zero_phonon_line_eV": 2.32, "relaxation_energy_eV": 0.31, "mean_phonon_energy_meV": 29, "huang_rhys_factor": 10.7, "classical_barrier_to_nonradiative_capture_eV": 3.29, "emission_peak_if_radiative_eV": 2.01, "emission_width_at_300_K_eV": 0.31}}, "structure": {"cell": {"a": 6.145, "b": 14.741, "c": 6.092}, "sites": [["K", "8j", 0.2265, 0.1741, 0], ["Li", "4a", 0, 0, 0.25], ["Al", "4b", 0.5, 0, 0.25], ["P", "8j", 0.2207, 0.4114, 0]], "relaxed_in": "r²SCAN", "starting_structure": "a calculated one from the Materials Project"}, "ground_state": {"method": "r²SCAN", "program": "our DFT code", "energy_above_hull_meV_per_atom": 0, "magnetic_order": "none"}, "notes_on_the_results": {"notes": ["Aligned by the mean electrostatic potential, HSE06's valence-band top lies 0.31 eV below r²SCAN's, and its conduction-band bottom 0.05 eV above r²SCAN's, whose gap is 2.28 eV with the supercell's settings. Unless it is said below, a deep level stays put while those edges move, so its depth changes by that edge's shift.", "No negative state was found to be stable in the gap (though the crossing (0/−1) lies only 0.23 eV inside the conduction band).", "At a charge of +1, it has 6 P at 3.23 to 3.79 Å, 2 Li at 3.33 Å, 2 Al at 3.42 Å and 6 K at 3.87 to 4.18 Å, where K had 2 Li at 3.29 Å, 6 P at 3.29 to 3.89 Å, 2 Al at 3.43 Å and 6 K at 3.79 to 4.13 Å. At a charge of 0, with one unpaired electron and 39% of the atoms' spin on one Ba, it has 6 P at 3.28 to 3.97 Å, 2 Li at 3.42 Å, 2 Al at 3.52 Å and 6 K at 3.69 to 4.17 Å, where K had 2 Li at 3.29 Å, 6 P at 3.29 to 3.89 Å, 2 Al at 3.43 Å and 6 K at 3.79 to 4.13 Å.", "At a charge of 0 the defect can capture a hole from the valence-band top, which frees 2.32 eV. The atoms then move, by 2.2 amu^½ Å in mass-weighted distance, and give 0.31 eV to phonons, so the emission peaks at 2.01 eV. Of that relaxation, 0.15 eV is the correction for the cell's size, mostly for the ions' polarisation beyond it. The motion and its forces are only those within the cell. By the forces that set off that motion, the phonons' mean energy is 29 meV, and so the Huang–Rhys factor is 11. That makes the band 0.22 eV wide at half its height in the cold, and 0.31 eV at 300 K. The two states' parabolas cross 3.3 eV up, which is the classical barrier to capture without light. Any error in HSE06's gap passes into these energies. Stiff modes rule the phonons' mean energy, so the Huang–Rhys factor is a lower bound. In our tests in GaN, this method's emission peaks were 0.15 to 0.9 eV too low.", "At a charge of −1 the extra electrons spread widely from each of the search's usual starting structures that settled in PBEsol, whose conduction band lies too low. So four distorted starting structures were relaxed again at a k-point where that band lies 0.24 eV higher. None gave a settled structure with those electrons localised in the gap. A DX centre isn't ruled out.", "With the Fermi level less than 1.02 eV above the valence-band top its energy is below zero, so it would form until it had pushed the Fermi level back.", "At a charge of −1, where it isn't stable, the last carriers may be the band's own, which only so small a cell holds near the defect. Only the nearest neighbours are listed, so longer bonds may be left out. HSE06 often makes so wide a gap too narrow, by a few tenths of an eV or, in the widest, by over 2 eV, so levels may lie further from one edge or both than is given, and one just inside the true gap may be missed. The edges' error also passes into the formation energies of charged states, and of those with a shallow or localised carrier."], "on_the_method": {"known_error": "Twenty donors' levels were 0.15 eV from measured ones on average, but the seven deeper than 0.1 eV were 0.4 off and the worst 1.4; formation energies were 0.5 eV off for Schottky and Frenkel pairs, nearly all in halides, and a like calculation of neutral oxygen vacancies was 0.8 eV off."}}, "run_times": {"this_property": ["Our DFT code, r²SCAN single point (12 atoms, 32 k-points): 4 s on 4 vCPUs (AMD EPYC).", "Our DFT code, HSE06 single point with band energies (12 atoms, 32 k-points, bands at 8 k-points): 2.7 min on 16 vCPUs (Intel Xeon).", "Our DFT code, r²SCAN single point with band energies (12 atoms, 64 k-points, bands at 4 k-points): 10 s on 4 vCPUs (Intel Xeon).", "Our DFT code, r²SCAN DFPT Γ-point phonons, permittivity and Born charges with their ground state (12 atoms, 64 k-points, further k-points of its own for the field's response): 33 s on 4 vCPUs (AMD EPYC).", "pydefect, finite-size charge corrections, 14 runs: 2 to 3 s each on 4 vCPUs (AMD EPYC), summing to 36 s.", "Its runs, timed or not, include those on the perfect crystal, and any on an element, but not those behind its hull of competing phases."]}}